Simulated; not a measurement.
{"material": "Ir(111) on SiO₂(0001) (quartz structure)", "family": "metal films on oxides and halides", "design": {"metal": "Ir(111)", "substrate": "SiO2(0001)"}, "interface": "Ir(111) on SiO₂(0001) (quartz structure)", "metal_structure": "fcc", "model": "A clean film on a clean face, at 0 K. It is strained to a common cell with at least six of its atoms to a layer, and never to a smaller one or a multiple of that, even where the two lattices match, so it usually meets the face at many different sites. The work of adhesion is the work to part them, or twice the metal's surface energy if that is less. The contact angle follows from it by the Young–Dupré equation.", "method": "r²SCAN+rVV10 with PAW, in the DFT code. The learned potential PET-MAD searched for the face's reconstruction and the film's placing, and DFT relaxed the lowest that it found, with the ceramic's lower half held and the film's outer layers rigid. There is no dipole correction. Each material's crystal, the ceramic's surface energy and the metal's were calculated once beforehand, and aren't among this design's timed runs. The crystals are from the DFT code, and a surface energy whose method isn't given above is from the DFT code.", "check_against_measurements": {"summary": "The work of adhesion was compared with published wetting, mostly read at second hand (Harding 1970, Ogino 1973, Li 1992, Gladkikh 2015, and others). Nearly all is of liquid drops, whose works were divided by 0.78, the median ratio of the liquids' measured tensions to the calculated surface energies. On 46 pairs, changes were 0.73 J/m² off, against 0.84 for predicting none, but changes of substrate alone were no better than predicting none, and Fe, Co and Ni on silica came out about 1 J/m² too low. So the least change is supported only for a change of metal. A single contact angle, fitted to all pairs, does better, at 0.60. Pairs that reacted in the laboratory were left out, though some are allowed here, such as Ti on MgO. The angle was not scored, and the height and the barrier are unchecked. Three pairs that were found later, on Y₂O₃ and BaTiO₃, were missed by 0.4 to 0.6 J/m², and leave those figures nearly as they are. Only 16 of the listed crystals were compared, so the rest are unchecked, as are films of Sb, Bi and compounds.", "properties": {"work of adhesion": {"bar": "missed, with an error in a change of 0.73 J/m² where at most 0.45 was allowed, and 73% of signs right where 80% were needed", "least_change_taken_as_resolved": "0.8 J/m²"}}, "failed": {"a work of adhesion's change between two substrates": "an error in a change of 0.68 J/m², against a bar of 0.45 and 0.60 for predicting no change"}}, "work_of_adhesion_J_per_m2": 0.37, "work_to_part_J_per_m2": 0.37, "work_to_part_before_sides_relax_J_per_m2": 0.37, "work_to_part_by_PET_MAD_J_per_m2": 0.1, "given_back_as_sides_relax_J_per_m2": {"film": 0.0, "ceramic": 0.0}, "contact_angle_degrees": 151, "metal_surface_energy_J_per_m2": 2.91, "ceramic_surface_energy_mean_of_both_faces_J_per_m2": 0.79, "first_layer_above_highest_ceramic_atom_angstrom": 3.23, "first_layer_to_nearest_ceramic_atom": {"Ir–O": {"least_angstrom": 3.26, "mean_angstrom": 3.5, "film_atoms": 13, "film_atoms_near_the_least": 11, "near_means_within_angstrom": 0.35}, "Ir–Si": {"least_angstrom": 3.93, "mean_angstrom": 4.12, "film_atoms": 13, "film_atoms_near_the_least": 12, "near_means_within_angstrom": 0.35}}, "in_the_top_angstrom_of_a_cell_of_the_bare_face": "3 O and 2 Si", "area_angstrom2": 82.3, "film_principal_strains": [-0.0031, -0.0031], "angle_as_laid_between_film_shortest_in_plane_bond_and_face_shortest_repeat_degrees": 13.9, "k_mesh": [3, 3, 1], "electron_barrier_with_HSE06_edges_eV": 3.38, "ceramic_HSE06_gap_on_its_mesh_eV": 7.91, "barrier_range_over_the_middle_atoms_eV": 0.11, "barrier_definition": "The bulk's HSE06 conduction edge, lined up on the electrostatic potential at the slab's middle atoms, less the slab's r²SCAN+rVV10 Fermi level. The range is the span of those atoms' line-ups. That span is between single sites of a thin, relaxed slab, and isn't the mean's error. In 173 test designs the innermost atoms alone moved the mean by at most about 0.25 eV.", "structure_relaxed_by_PET_MAD": {"cell_angstrom": [[-4.873, 8.44, 0.0], [-9.746, 0.0, 0.0], [0.0, 0.0, 34.57]], "elements": ["O", "O", "O", "O", "Si", "Si", "Si", "Si", "O", "O", "O", "O", "O", "O", "O", "O", "Si", "Si", "Si", "Si", "O", "O", "O", "O", "O", "O", "O", "O", "Si", "Si", "Si", "Si", "O", "O", "O", "O", "O", "O", "O", "O", "Si", "Si", "Si", "Si", "O", "O", "O", "O", "O", "O", "O", "O", "Si", "Si", "Si", "Si", "O", "O", "O", "O", "O", "O", "O", "O", "Si", "Si", "Si", "Si", "O", "O", "O", "O", "O", "O", "O", "O", "Si", "Si", "Si", "Si", "O", "O", "O", "O", "O", "O", "O", "O", "Si", "Si", "Si", "Si", "O", "O", "O", "O", "O", "O", "O", "O", "Si", "Si", "Si", "Si", "O", "O", "O", "O", "Ir", "Ir", "Ir", "Ir", "Ir", "Ir", "Ir", "Ir", "Ir", "Ir", "Ir", "Ir", "Ir", "Ir", "Ir", "Ir", "Ir", "Ir", "Ir", "Ir", "Ir", "Ir", "Ir", "Ir", "Ir", "Ir", "Ir", "Ir", "Ir", "Ir", "Ir", "Ir", "Ir", "Ir", "Ir", "Ir", "Ir", "Ir", "Ir", "Ir", "Ir", "Ir", "Ir", "Ir", "Ir", "Ir", "Ir", "Ir", "Ir", "Ir", "Ir", "Ir"], "positions_angstrom": [[-5.462, 6.507, 5.584], [-10.335, 6.507, 5.584], [-3.026, 2.287, 5.584], [-7.899, 2.287, 5.584], [-6.052, 7.893, 6.124], [-10.925, 7.893, 6.124], [-3.616, 3.673, 6.124], [-8.488, 3.673, 6.124], [-5.089, 0.677, 5.731], [-9.962, 0.677, 5.731], [-7.525, 4.896, 5.731], [-12.398, 4.896, 5.731], [-7.515, 8.159, 5.5], [-12.387, 8.159, 5.5], [-5.078, 3.939, 5.5], [-9.951, 3.939, 5.5], [-3.554, 0.877, 6.151], [-8.427, 0.877, 6.151], [-5.991, 5.097, 6.151], [-10.864, 5.097, 6.151], [-3.76, 3.557, 7.738], [-8.633, 3.557, 7.738], [-6.196, 7.777, 7.738], [-11.069, 7.777, 7.738], [-3.422, 0.825, 7.778], [-8.295, 0.825, 7.778], [-5.859, 5.045, 7.778], [-10.732, 5.045, 7.778], [-7.375, 8.308, 8.711], [-12.248, 8.308, 8.711], [-4.939, 4.088, 8.711], [-9.812, 4.088, 8.711], [-5.902, 2.926, 9.27], [-10.775, 2.926, 9.27], [-8.338, 7.146, 9.27], [-13.211, 7.146, 9.27], [-1.797, 0.557, 9.984], [-6.67, 0.557, 9.984], [-4.233, 4.777, 9.984], [-9.106, 4.777, 9.984], [-1.138, 1.922, 10.525], [-6.011, 1.922, 10.525], [-3.574, 6.142, 10.525], [-8.447, 6.142, 10.525], [-4.532, 1.703, 11.128], [-9.405, 1.703, 11.128], [-6.968, 5.923, 11.128], [-11.841, 5.923, 11.128], [-2.087, 2.487, 11.708], [-6.96, 2.487, 11.708], [-4.524, 6.707, 11.708], [-9.397, 6.707, 11.708], [-3.567, 2.261, 12.306], [-8.44, 2.261, 12.306], [-6.004, 6.481, 12.306], [-10.876, 6.481, 12.306], [-4.064, 3.661, 12.94], [-8.933, 3.663, 12.941], [-6.506, 7.877, 12.945], [-11.38, 7.877, 12.944], [-3.554, 1.143, 13.486], [-8.426, 1.145, 13.487], [-5.987, 5.363, 13.486], [-10.858, 5.366, 13.486], [-7.487, 8.43, 14.103], [-12.361, 8.432, 14.102], [-5.046, 4.21, 14.098], [-9.918, 4.213, 14.096], [-5.89, 2.961, 14.674], [-10.77, 2.966, 14.662], [-8.331, 7.186, 14.69], [-13.214, 7.192, 14.683], [-1.82, 0.606, 15.371], [-6.692, 0.602, 15.372], [-4.252, 4.82, 15.369], [-9.128, 4.818, 15.373], [-1.283, 2.014, 15.921], [-6.15, 2.004, 15.932], [-3.73, 6.227, 15.934], [-8.597, 6.222, 15.941], [-4.876, 1.659, 16.889], [-9.75, 1.679, 16.874], [-7.331, 5.881, 16.91], [-12.202, 5.901, 16.897], [-2.321, 2.776, 16.915], [-7.185, 2.765, 16.929], [-4.786, 6.966, 16.926], [-9.645, 6.969, 16.935], [-4.762, 1.585, 18.506], [-9.64, 1.591, 18.489], [-7.217, 5.805, 18.526], [-12.088, 5.819, 18.513], [-6.215, 1.811, 19.179], [-1.348, 1.815, 19.157], [-8.672, 6.029, 19.194], [-3.796, 6.037, 19.183], [-4.179, 0.159, 18.959], [-9.06, 0.162, 18.934], [-6.627, 4.381, 18.977], [-11.499, 4.392, 18.958], [-9.629, 7.157, 18.54], [-4.764, 7.156, 18.53], [-7.18, 2.937, 18.535], [-2.31, 2.947, 18.521], [-8.678, 2.743, 19.076], [-3.802, 2.748, 19.074], [-11.126, 6.978, 19.089], [-6.254, 6.967, 19.096], [-16.625, 13.553, 22.492], [-18.497, 15.502, 22.493], [-15.502, 9.013, 22.496], [-21.121, 14.856, 22.489], [-17.378, 10.958, 22.494], [-18.126, 8.364, 22.491], [-14.0, 14.205, 22.489], [-19.249, 12.907, 22.496], [-20.002, 10.311, 22.491], [-11.004, 7.713, 22.492], [-21.871, 12.261, 22.493], [-12.88, 9.66, 22.496], [-14.75, 11.608, 22.496], [-15.499, 14.639, 24.675], [-12.502, 8.147, 24.677], [-14.376, 10.095, 24.679], [-15.125, 7.5, 24.676], [-16.25, 12.041, 24.677], [-17.002, 9.445, 24.678], [-22.622, 15.29, 24.675], [-18.123, 13.99, 24.678], [-18.876, 11.393, 24.675], [-19.626, 8.796, 24.675], [-20.748, 13.344, 24.676], [-11.754, 10.745, 24.678], [-13.626, 12.693, 24.676], [-9.505, 7.282, 26.856], [-11.379, 9.23, 26.856], [-13.253, 11.177, 26.856], [-14.003, 8.58, 26.856], [-15.128, 13.125, 26.856], [-15.877, 10.528, 26.856], [-16.627, 7.931, 26.856], [-17.002, 15.073, 26.856], [-17.751, 12.476, 26.856], [-18.501, 9.879, 26.856], [-19.626, 14.424, 26.856], [-20.375, 11.827, 26.856], [-22.249, 13.774, 26.856], [-16.627, 13.558, 29.07], [-18.501, 15.506, 29.07], [-15.502, 9.013, 29.07], [-21.125, 14.856, 29.07], [-17.376, 10.961, 29.07], [-18.126, 8.364, 29.07], [-14.003, 14.207, 29.07], [-19.251, 12.909, 29.07], [-20.0, 10.312, 29.07], [-11.004, 7.715, 29.07], [-21.874, 12.259, 29.07], [-12.879, 9.662, 29.07], [-14.753, 11.61, 29.07]]}, "structure_relaxed_by_DFT": {"cell_angstrom": [[-4.873, 8.44, 0.0], [-9.746, 0.0, 0.0], [0.0, 0.0, 34.57]], "elements": ["O", "O", "O", "O", "Si", "Si", "Si", "Si", "O", "O", "O", "O", "O", "O", "O", "O", "Si", "Si", "Si", "Si", "O", "O", "O", "O", "O", "O", "O", "O", "Si", "Si", "Si", "Si", "O", "O", "O", "O", "O", "O", "O", "O", "Si", "Si", "Si", "Si", "O", "O", "O", "O", "O", "O", "O", "O", "Si", "Si", "Si", "Si", "O", "O", "O", "O", "O", "O", "O", "O", "Si", "Si", "Si", "Si", "O", "O", "O", "O", "O", "O", "O", "O", "Si", "Si", "Si", "Si", "O", "O", "O", "O", "O", "O", "O", "O", "Si", "Si", "Si", "Si", "O", "O", "O", "O", "O", "O", "O", "O", "Si", "Si", "Si", "Si", "O", "O", "O", "O", "Ir", "Ir", "Ir", "Ir", "Ir", "Ir", "Ir", "Ir", "Ir", "Ir", "Ir", "Ir", "Ir", "Ir", "Ir", "Ir", "Ir", "Ir", "Ir", "Ir", "Ir", "Ir", "Ir", "Ir", "Ir", "Ir", "Ir", "Ir", "Ir", "Ir", "Ir", "Ir", "Ir", "Ir", "Ir", "Ir", "Ir", "Ir", "Ir", "Ir", "Ir", "Ir", "Ir", "Ir", "Ir", "Ir", "Ir", "Ir", "Ir", "Ir", "Ir", "Ir"], "positions_angstrom": [[-5.462, 6.507, 5.584], [-10.335, 6.507, 5.584], [-3.026, 2.287, 5.584], [-7.899, 2.287, 5.584], [-6.052, 7.893, 6.124], [-10.925, 7.893, 6.124], [-3.616, 3.673, 6.124], [-8.488, 3.673, 6.124], [-5.089, 0.677, 5.731], [-9.962, 0.677, 5.731], [-7.525, 4.896, 5.731], [-12.398, 4.896, 5.731], [-7.515, 8.159, 5.5], [-12.387, 8.159, 5.5], [-5.078, 3.939, 5.5], [-9.951, 3.939, 5.5], [-3.554, 0.877, 6.151], [-8.427, 0.877, 6.151], [-5.991, 5.097, 6.151], [-10.864, 5.097, 6.151], [-3.76, 3.557, 7.738], [-8.633, 3.557, 7.738], [-6.196, 7.777, 7.738], [-11.069, 7.777, 7.738], [-3.422, 0.825, 7.778], [-8.295, 0.825, 7.778], [-5.859, 5.045, 7.778], [-10.732, 5.045, 7.778], [-7.375, 8.308, 8.711], [-12.248, 8.308, 8.711], [-4.939, 4.088, 8.711], [-9.812, 4.088, 8.711], [-5.902, 2.926, 9.27], [-10.775, 2.926, 9.27], [-8.338, 7.146, 9.27], [-13.211, 7.146, 9.27], [-1.797, 0.557, 9.984], [-6.67, 0.557, 9.984], [-4.233, 4.777, 9.984], [-9.106, 4.777, 9.984], [-1.138, 1.922, 10.525], [-6.011, 1.922, 10.525], [-3.574, 6.142, 10.525], [-8.447, 6.142, 10.525], [-4.532, 1.703, 11.128], [-9.405, 1.703, 11.128], [-6.968, 5.923, 11.128], [-11.841, 5.923, 11.128], [-2.087, 2.487, 11.708], [-6.96, 2.487, 11.708], [-4.524, 6.707, 11.708], [-9.397, 6.707, 11.708], [-3.567, 2.261, 12.306], [-8.44, 2.261, 12.306], [-6.004, 6.481, 12.306], [-10.876, 6.481, 12.306], [-4.059, 3.669, 12.926], [-8.93, 3.672, 12.922], [-6.5, 7.885, 12.931], [-11.375, 7.886, 12.928], [-3.563, 1.135, 13.473], [-8.433, 1.141, 13.477], [-5.996, 5.356, 13.474], [-10.87, 5.358, 13.474], [-7.498, 8.418, 14.091], [-12.369, 8.421, 14.089], [-5.055, 4.2, 14.086], [-9.929, 4.2, 14.082], [-5.898, 2.934, 14.618], [-10.776, 2.932, 14.6], [-8.34, 7.154, 14.629], [-13.226, 7.166, 14.623], [-1.84, 0.589, 15.36], [-6.702, 0.583, 15.356], [-4.265, 4.806, 15.355], [-9.148, 4.802, 15.358], [-1.287, 2.006, 15.89], [-6.15, 1.995, 15.9], [-3.736, 6.224, 15.903], [-8.603, 6.214, 15.909], [-4.86, 1.666, 16.826], [-9.74, 1.683, 16.815], [-7.323, 5.882, 16.848], [-12.193, 5.919, 16.838], [-2.318, 2.796, 16.855], [-7.185, 2.769, 16.873], [-4.792, 6.979, 16.87], [-9.644, 6.986, 16.879], [-4.745, 1.595, 18.452], [-9.633, 1.599, 18.44], [-7.212, 5.807, 18.473], [-12.077, 5.838, 18.462], [-6.207, 1.8, 19.101], [-1.35, 1.818, 19.081], [-8.677, 6.018, 19.116], [-3.796, 6.034, 19.107], [-4.144, 0.17, 18.881], [-9.047, 0.17, 18.866], [-6.603, 4.386, 18.899], [-11.471, 4.411, 18.878], [-9.62, 7.171, 18.491], [-4.763, 7.166, 18.483], [-7.171, 2.94, 18.487], [-2.301, 2.968, 18.469], [-8.675, 2.761, 19.005], [-3.802, 2.78, 18.997], [-11.125, 7.013, 19.018], [-6.26, 6.983, 19.025], [-16.624, 13.554, 22.345], [-18.497, 15.505, 22.346], [-15.502, 9.014, 22.345], [-21.12, 14.859, 22.343], [-17.376, 10.961, 22.347], [-18.124, 8.367, 22.341], [-14.0, 14.206, 22.339], [-19.25, 12.908, 22.344], [-20.002, 10.312, 22.344], [-11.005, 7.715, 22.34], [-21.872, 12.262, 22.346], [-12.877, 9.662, 22.345], [-14.75, 11.611, 22.344], [-15.499, 14.64, 24.521], [-12.502, 8.148, 24.524], [-14.376, 10.096, 24.524], [-15.124, 7.5, 24.524], [-16.25, 12.042, 24.524], [-17.001, 9.446, 24.525], [-22.622, 15.29, 24.521], [-18.124, 13.99, 24.524], [-18.876, 11.394, 24.523], [-19.625, 8.797, 24.52], [-20.747, 13.344, 24.523], [-11.754, 10.745, 24.525], [-13.626, 12.694, 24.524], [-9.503, 7.282, 26.704], [-11.378, 9.23, 26.704], [-13.252, 11.178, 26.704], [-14.001, 8.581, 26.704], [-15.126, 13.125, 26.704], [-15.876, 10.528, 26.704], [-16.625, 7.932, 26.704], [-17.0, 15.073, 26.704], [-17.75, 12.476, 26.704], [-18.499, 9.879, 26.704], [-19.624, 14.424, 26.704], [-20.374, 11.827, 26.704], [-22.248, 13.775, 26.704], [-16.625, 13.558, 28.918], [-18.499, 15.506, 28.918], [-15.501, 9.014, 28.918], [-21.123, 14.857, 28.918], [-17.375, 10.961, 28.918], [-18.124, 8.364, 28.918], [-14.001, 14.207, 28.918], [-19.249, 12.909, 28.918], [-19.999, 10.312, 28.918], [-11.003, 7.715, 28.918], [-21.873, 12.26, 28.918], [-12.877, 9.663, 28.918], [-14.751, 11.61, 28.918]]}, "run_times": ["search of a film's placings with PET-MAD (160 atoms): 73 s on 16 vCPUs (AMD EPYC).", "r²SCAN+rVV10 relaxation of a slab, 5 runs (52 to 160 atoms): 36 to 344 s each on 16 vCPUs (AMD EPYC).", "r²SCAN+rVV10 relaxation of a joined cell (160 atoms): 512 s on 16 vCPUs (AMD EPYC).", "r²SCAN+rVV10 relaxation of a bare slab, 2 runs (108 atoms): 81 to 99 s each on 16 vCPUs (AMD EPYC).", "r²SCAN+rVV10 relaxation of a bare film in the DFT code, 2 runs (52 atoms): 132 to 321 s each on 16 vCPUs (AMD EPYC, Intel Xeon).", "r²SCAN+rVV10 single point of a crystal (9 atoms): 4 s on 16 vCPUs (AMD EPYC).", "HSE06 single point of a crystal (9 atoms): 8 s on 16 vCPUs (AMD EPYC).", "r²SCAN+rVV10 single point of a joined cell (160 atoms): 146 s on 16 vCPUs (Intel Xeon)."]}